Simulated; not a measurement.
{"formula": "BaY2O4", "space_group": "Fd-3m", "property": "surface energy and band edges", "of": {"face": "(1 1 1)", "termination": "half a plane of Y, with Ba at 0.72 Å beneath it as cut"}, "method": {"name": "r²SCAN on a slab, with HSE06 for the band edges that are marked so", "program": "dft", "known_error": "In our tests on ten faces, ionisation energies were on average 0.4 eV off in HSE06 and 0.8 in r²SCAN, and up to 1.1 and 1.7 too low (MgO), and seven faces' affinities 0.3 and 0.4 eV off on average, and up to 0.9 and 1.2; the surface energy is untested."}, "notes": ["The band edges are the crystal's own, and leave out the face's states in the gap.", "The cut leaves half of one plane on each side, and a face that ends in a whole plane can have very different values.", "The cut breaks 7.0 Y–O (2.30 Å) and 4.7 Ba–O (2.51 Å) bonds per nm², for the two new faces together.", "The slab is bare and stoichiometric. A learned potential (PET-OMat) chose its cut and starting positions, from which r²SCAN relaxed it, with its middle held. A reconstruction may have been missed.", "The remaining notes are on the crystal's structure and ground state.", "The gap in r²SCAN is typically 20 to 30% too narrow, by our tests."], "caution": "Some of these results are doubtful; see the notes after them.", "structure": {"origin_choice": 2, "cell": {"a": 9.956}, "sites": [["Ba", "8a", 0.125, 0.125, 0.125], ["Y", "16d", 0.5, 0.5, 0.5], ["O", "32e", 0.2706, 0.2706, 0.2706]], "relaxed_in": "r²SCAN", "starting_structure": "a calculated one from the Open Quantum Materials Database", "slab": {"atoms": 84, "thickness_A": 17.2, "surface_cell": {"a": 7.04, "b": 12.19, "gamma": 90.0}}}, "values": {"surface_energy_J_per_m2": 1.23, "ionisation_energy_eV": 2.16, "electron_affinity_eV": -1.74, "ionisation_energy_hse06_eV": 2.66, "electron_affinity_hse06_eV": -2.15, "gap_at_face_eV": 1.11, "empty_surface_states_below_conduction_bottom_eV": 2.78, "tensile_surface_stress_averaged_over_directions_N_per_m": 0.1, "outer_atoms_move_out_from_slab_middle_A": {"Y": -0.3}}, "ground_state": {"method": "r²SCAN", "program": "dft", "energy_above_hull_meV_per_atom": 31, "magnetic_order": "none"}, "notes_on_the_results": {"notes": ["The lowest of the face's empty states lies only 1.04 eV under the vacuum level, and so may reach well outside the face.", "The remaining notes are on the crystal's structure and ground state.", "The crystal lies 31 meV per atom above another structure of this formula, one from the Materials Project in space group Pnma."]}, "run_times": {"this_property": ["The learned potential PET-OMat, first guess at the structure, which DFT may not use (14 atoms): 8 s on 4 vCPUs (AMD EPYC).", "The learned potential PET-OMat, screening and relaxations of candidate slabs, 3 runs (at most 128 atoms): from 2.5 min (1 face) to 7.0 min (7 faces) on 16 vCPUs, summing to 12 min.", "r²SCAN relaxation in a fixed cell, 5 runs (cell with vacuum): from 29 s (56 atoms, 6 k-points, 7 steps) to 2.8 min (140 atoms, 6 k-points, 8 steps) on 16 vCPUs (AMD EPYC), summing to 8.0 min.", "r²SCAN single point, 7 runs (cell with vacuum): from 20 s (56 atoms, 6 k-points) to 97 s (140 atoms, 6 k-points) on 16 vCPUs (AMD EPYC), summing to 5.8 min.", "r²SCAN single point, 4 runs: from 21 s (56 atoms, 2 k-points, cell with vacuum) to 39 s (28 atoms, 30 k-points) on 4 vCPUs, summing to 1.9 min.", "r²SCAN single point with band energies, 2 runs (6 k-points, bands at 14 k-points, cell with vacuum): 52 s (84 atoms) and 4.3 min (140 atoms) on 16 vCPUs (AMD EPYC).", "r²SCAN single point with band energies (14 atoms, 3×3×3 k-mesh, bands at 1 k-point): 5 s on 4 vCPUs (Intel Xeon).", "HSE06 single point with band energies (14 atoms, 3×3×3 k-mesh, bands at 1 k-point): 6 s on 16 vCPUs (AMD EPYC).", "HSE06 single point, 2 runs (2 k-points, cell with vacuum): 39 s (56 atoms) and 87 s (84 atoms) on 16 vCPUs (AMD EPYC).", "Together these used 9.0 vCPU-hours.", "These runs were for 3 cuts of its faces together."]}}